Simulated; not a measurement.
{"material": "amorphous SiO₂/largely crystalline HfO₂ with an oxide layer of 75% Ti and 25% W", "family": "dipole layers between amorphous silica and largely crystalline hafnia", "design": {"dopant": "W", "codopant": "Ti", "share": 75}, "added_cations_1e14_per_cm2": {"Ti": 5.44, "W": 1.81}, "method": "Learned potentials made this structure. NEP89 quenched the two films, and PET-MAD relaxed them, and then, with every mass set to 25 u, melted the middle of the stack at 5000 K, held it at 3200 K for 4.5 ps, cooled it to 1400 K in 9 ps and then to 100 K, and relaxed it. r²SCAN at 500 eV (PAW, Γ point, dipole correction) then relaxed it for up to 12 steps, towards 0.12 eV/Å. Atoms tagged 0 stayed where the potentials put them, and those tagged 2 moved as one body. The undoped stacks' and crystalline oxides' values were calculated beforehand in the DFT code, with the same PAW files. A threshold shift is the vacuum step of a blank, which is the same stack with a layer of HfO₂, less this stack's.", "check_against_measurements": "This method missed its check: for six elements, differences between mean shifts were 0.32 V off, where 0.25 was allowed and predicting no change gives 0.44. That supports a large change's direction, and not its size. The other quantities are unchecked. Measured with Ti alone, in other stacks: about +0.25 V for 1 nm of its oxide (Maeng et al., Applied Physics Letters 96, 082905, 2010). No measured shift was compared for W.", "limits": "There is no silicon channel, gate metal or fixed charge, and the layer was put at the interface by hand. The potentials have no explicit long-range electrostatics. PET-MAD's energies favour large dipoles more than r²SCAN's do, so it probably exaggerates differences between layers. The slab's free faces can set its gap. The melt's height is fixed by an assumed volume for each oxide, which the added thickness mostly repeats.", "note": "This is one small glass. Its step scatters from glass to glass by 0.6 to 1.2 V, depending on the layer, so only the mean of many is a prediction. A state's shares are as the DFT code divides it among the atoms, and another division would give other shares.", "zero_of_the_shifts": "The blank only adds HfO₂ to HfO₂, which should shift nothing, yet its vacuum step lies 0.26 ± 0.05 V from that of the stack with no layer, for an unknown cause. So the zero of these shifts is unsure by about that much, and those from the blank were mostly more negative than the measured ones. This layer's mean shift is negative from the blank and positive from the stack with no layer, so the calculation doesn't show which way it moves a threshold.", "threshold_shift_of_all_cells_V": {"mean": -0.244, "standard_error": 0.078, "cells": 125, "mean_from_the_stack_with_no_layer": 0.011}, "r2SCAN": {"vacuum_step_hafnia_less_silica_eV": -1.574, "slab_gap_eV": 3.296, "highest_filled_state_shares": {"O": 0.95, "Si": 0.0, "Hf": 0.03, "Ti": 0.01, "W": 0.01}, "lowest_empty_state_shares": {"O": 0.31, "Si": 0.01, "Hf": 0.03, "Ti": 0.28, "W": 0.37}, "threshold_shift_V": 0.151, "largest_force_left_eV_per_angstrom": 0.445, "dopants": {"Ti": {"effective_coordination_number": 4.23, "oxygen_bond_angstrom": 1.851, "share_of_its_oxygens_on_Si": 0.52, "share_of_its_oxygens_on_Hf": 0.33}, "W": {"effective_coordination_number": 4.42, "oxygen_bond_angstrom": 1.842, "share_of_its_oxygens_on_Si": 0.1, "share_of_its_oxygens_on_Hf": 0.6}}, "Si_O_Si_bridges": 41, "oxygens_on_one_Si": 14, "O_O_bonds": 0}, "structure_from_the_learned_potentials": {"cell_angstrom": [10.5, 10.5, 29.0], "elements": "O O Si O O O O O O Si Si O Si Si Si O O O Si O O O Si O O O Si Si O O Si O O O Si O Si O O Si O O O O O Si O Si O Si Si O O Si Si Si O O O O O Si O O O O Si Si O O O O Hf Hf O Hf O O Hf O Hf O O Hf Hf O Hf O Hf O O O O O O Hf O O O O O Hf O Hf O O Hf Hf O O Hf O O O O O O O O O Hf O O O O Hf O O Hf Hf Hf O O Hf O Hf Hf O O O O O Hf O Ti O W O Ti W O O Ti O O O O O Ti O Ti O O O O O O O O Ti", "tags": "10000100011111010100010000011110100100011101110110011100100100010010101011121212111122212122221111112211112121212221212212112212111122222222112211111111111111111111111111", "positions_angstrom": [[5.405, 4.508, 9.981], [2.27, 1.735, 8.202], [4.449, 5.534, 6.004], [8.019, 7.15, 5.012], [8.524, 3.012, 6.236], [10.2, 5.493, 10.156], [5.318, 6.712, 5.263], [0.569, 9.319, 8.452], [6.514, 10.289, 7.502], [2.782, 0.702, 9.404], [1.96, 9.04, 11.062], [5.755, 8.899, 9.544], [2.474, 5.458, 12.175], [0.586, 9.714, 13.711], [6.81, 8.898, 8.319], [1.148, 3.091, 13.875], [5.598, 1.404, 5.639], [8.331, 9.02, 8.939], [6.651, 0.181, 5.904], [6.735, 7.722, 7.209], [9.37, 0.597, 7.655], [3.117, 3.986, 12.412], [8.494, 4.187, 7.349], [1.124, 5.967, 8.127], [9.398, 8.479, 6.702], [2.342, 7.92, 6.98], [1.857, 1.486, 6.614], [9.498, 4.021, 10.017], [4.243, 0.791, 10.167], [7.426, 4.584, 14.683], [6.665, 5.761, 13.887], [7.057, 4.287, 8.049], [3.383, 6.517, 12.984], [2.818, 5.676, 5.91], [5.484, 4.293, 8.394], [0.973, 5.455, 12.899], [4.62, 2.615, 6.137], [8.17, 0.663, 5.467], [8.886, 5.684, 6.932], [4.834, 9.734, 10.589], [1.711, 0.102, 10.5], [9.972, 8.716, 14.286], [1.88, 10.378, 6.382], [1.512, 10.376, 14.911], [10.218, 2.93, 11.003], [1.08, 6.253, 9.751], [4.791, 5.529, 7.599], [0.901, 4.763, 14.376], [3.573, 8.815, 11.021], [1.972, 9.331, 7.615], [1.638, 6.504, 6.661], [7.978, 4.176, 10.597], [2.234, 8.006, 15.055], [6.459, 4.159, 11.191], [9.27, 1.555, 6.332], [6.573, 7.714, 5.59], [1.213, 7.804, 10.269], [0.367, 1.914, 6.055], [4.869, 4.063, 5.404], [3.289, 1.468, 12.837], [4.868, 2.918, 7.738], [9.285, 6.987, 6.05], [3.149, 9.836, 8.607], [7.541, 7.132, 13.684], [9.59, 3.572, 8.377], [6.321, 9.27, 5.117], [2.815, 2.85, 13.513], [9.541, 9.507, 7.958], [6.013, 2.673, 11.648], [3.066, 2.214, 5.817], [2.309, 5.57, 10.569], [0.346, 6.641, 5.659], [4.942, 4.367, 19.876], [8.332, 4.455, 19.773], [4.418, 3.003, 17.528], [3.149, 0.694, 22.451], [4.915, 0.687, 18.557], [8.398, 9.786, 21.972], [4.826, 9.665, 19.836], [6.647, 7.381, 23.986], [10.154, 1.874, 18.77], [8.9, 2.299, 15.756], [10.051, 5.748, 20.341], [6.802, 1.523, 18.478], [10.148, 5.942, 22.462], [3.144, 4.568, 23.936], [8.402, 3.277, 23.559], [5.269, 8.157, 18.63], [4.9, 8.529, 23.556], [3.181, 3.266, 19.957], [1.4, 7.058, 22.17], [4.897, 1.813, 22.166], [4.899, 7.06, 22.168], [3.146, 9.818, 23.919], [9.36, 5.32, 18.02], [8.612, 9.534, 19.871], [0.005, 8.441, 19.74], [3.203, 0.951, 16.544], [4.427, 9.49, 15.443], [6.748, 0.004, 20.21], [10.147, 7.38, 23.985], [3.149, 5.941, 22.462], [6.51, 3.024, 19.791], [1.359, 4.518, 19.837], [3.125, 0.533, 20.284], [10.079, 3.232, 20.203], [6.648, 5.944, 22.46], [8.519, 4.212, 16.308], [10.152, 2.128, 23.979], [10.232, 7.791, 16.981], [8.399, 8.532, 23.557], [3.122, 5.735, 20.355], [8.404, 4.536, 21.98], [1.403, 1.812, 22.16], [1.394, 9.784, 21.972], [8.458, 2.975, 18.21], [6.651, 9.824, 23.928], [3.118, 8.466, 20.157], [4.904, 9.785, 21.973], [10.153, 4.57, 23.937], [1.541, 9.728, 19.82], [3.148, 2.124, 23.986], [2.49, 8.98, 17.762], [1.455, 8.968, 12.575], [4.894, 4.534, 21.98], [4.898, 3.277, 23.561], [4.711, 5.627, 18.419], [6.649, 4.571, 23.93], [3.002, 1.84, 18.521], [3.307, 7.066, 18.666], [5.946, 6.743, 17.042], [1.369, 6.265, 18.575], [8.397, 7.061, 22.168], [10.15, 0.693, 22.453], [6.648, 2.13, 23.982], [1.399, 8.528, 23.557], [6.648, 0.695, 22.454], [3.151, 7.378, 23.988], [10.148, 9.822, 23.928], [8.4, 1.812, 22.166], [6.69, 5.544, 20.37], [8.547, 0.403, 18.398], [1.401, 3.277, 23.558], [1.399, 4.533, 21.977], [8.213, 8.434, 14.789], [5.416, 6.191, 14.909], [9.994, 7.005, 18.471], [5.727, 1.614, 14.18], [3.426, 6.56, 14.864], [2.798, 9.49, 15.985], [1.27, 0.643, 18.404], [6.258, 5.214, 12.404], [4.605, 2.051, 16.002], [3.652, 3.098, 14.855], [7.76, 10.204, 14.68], [5.67, 10.202, 11.896], [2.238, 5.234, 15.164], [8.414, 2.224, 13.196], [7.588, 1.462, 14.821], [10.496, 0.532, 12.938], [10.067, 2.233, 12.713], [3.902, 7.041, 16.649], [10.107, 4.886, 15.254], [6.996, 5.116, 17.338], [8.315, 7.739, 18.994], [10.171, 0.429, 20.352], [6.48, 1.686, 16.498], [1.261, 3.144, 18.284], [7.433, 7.876, 16.3], [5.136, 1.354, 12.483]]}, "structure_after_r2SCAN": {"cell_angstrom": [10.5, 10.5, 29.0], "elements": "O O Si O O O O O O Si Si O Si Si Si O O O Si O O O Si O O O Si Si O O Si O O O Si O Si O O Si O O O O O Si O Si O Si Si O O Si Si Si O O O O O Si O O O O Si Si O O O O Hf Hf O Hf O O Hf O Hf O O Hf Hf O Hf O Hf O O O O O O Hf O O O O O Hf O Hf O O Hf Hf O O Hf O O O O O O O O O Hf O O O O Hf O O Hf Hf Hf O O Hf O Hf Hf O O O O O Hf O Ti O W O Ti W O O Ti O O O O O Ti O Ti O O O O O O O O Ti", "tags": "10000100011111010100010000011110100100011101110110011100100100010010101011121212111122212122221111112211112121212221212212112212111122222222112211111111111111111111111111", "positions_angstrom": [[5.378, 4.487, 9.967], [2.27, 1.735, 8.202], [4.449, 5.534, 6.004], [8.019, 7.15, 5.012], [8.524, 3.012, 6.236], [10.258, 5.446, 10.182], [5.318, 6.712, 5.263], [0.569, 9.319, 8.452], [6.514, 10.289, 7.502], [2.781, 0.696, 9.406], [1.972, 9.002, 11.039], [5.728, 8.83, 9.498], [2.677, 5.404, 12.042], [0.855, 9.758, 13.746], [6.81, 8.898, 8.319], [1.436, 3.105, 13.896], [5.598, 1.404, 5.639], [8.327, 9.028, 8.939], [6.651, 0.181, 5.904], [6.735, 7.722, 7.209], [9.37, 0.597, 7.655], [3.291, 3.914, 12.26], [8.494, 4.187, 7.349], [1.124, 5.967, 8.127], [9.398, 8.479, 6.702], [2.342, 7.92, 6.98], [1.857, 1.486, 6.614], [9.554, 3.973, 10.045], [4.255, 0.748, 10.18], [7.753, 4.337, 14.268], [7.01, 5.631, 13.658], [7.057, 4.287, 8.049], [3.65, 6.425, 12.834], [2.818, 5.676, 5.91], [5.484, 4.293, 8.394], [1.206, 5.45, 12.806], [4.62, 2.615, 6.137], [8.17, 0.663, 5.467], [8.886, 5.684, 6.932], [4.83, 9.657, 10.546], [1.726, 0.075, 10.502], [10.255, 8.822, 14.438], [1.88, 10.378, 6.382], [1.915, 10.345, 14.866], [10.228, 2.962, 11.137], [1.113, 6.22, 9.747], [4.791, 5.529, 7.599], [1.163, 4.743, 14.27], [3.576, 8.749, 10.972], [1.972, 9.331, 7.615], [1.638, 6.504, 6.661], [8.003, 4.116, 10.521], [2.635, 7.948, 14.96], [6.497, 4.121, 11.094], [9.27, 1.555, 6.332], [6.573, 7.714, 5.59], [1.203, 7.773, 10.271], [0.367, 1.914, 6.055], [4.869, 4.063, 5.404], [3.432, 1.426, 12.835], [4.868, 2.918, 7.738], [9.285, 6.987, 6.05], [3.149, 9.836, 8.607], [7.97, 6.942, 13.482], [9.59, 3.572, 8.377], [6.321, 9.27, 5.117], [3.027, 2.858, 13.458], [9.541, 9.507, 7.958], [6.041, 2.644, 11.572], [3.066, 2.214, 5.817], [2.423, 5.562, 10.455], [0.346, 6.641, 5.659], [5.549, 4.046, 19.558], [8.944, 4.098, 19.537], [5.008, 2.914, 17.487], [3.769, 0.353, 22.187], [5.551, 0.453, 18.243], [9.019, 9.445, 21.708], [5.434, 9.423, 19.548], [7.268, 7.04, 23.721], [10.774, 1.57, 18.485], [9.354, 2.22, 14.758], [10.656, 5.412, 20.083], [7.426, 1.263, 18.103], [10.769, 5.601, 22.198], [3.765, 4.227, 23.672], [9.022, 2.936, 23.294], [5.797, 7.964, 18.314], [5.52, 8.188, 23.292], [3.777, 2.956, 19.796], [2.02, 6.717, 21.906], [5.518, 1.471, 21.901], [5.52, 6.719, 21.903], [3.767, 9.477, 23.655], [9.738, 5.056, 17.797], [9.21, 9.258, 19.598], [0.614, 8.146, 19.441], [3.828, 0.903, 16.285], [4.865, 9.252, 15.275], [7.355, -0.281, 19.942], [10.768, 7.039, 23.721], [3.769, 5.6, 22.198], [7.205, 2.725, 19.443], [1.964, 4.217, 19.595], [3.745, 0.241, 20.003], [10.651, 2.886, 19.932], [7.268, 5.603, 22.195], [8.827, 3.911, 15.956], [10.773, 1.786, 23.715], [10.822, 7.394, 16.722], [9.019, 8.191, 23.293], [3.704, 5.407, 20.099], [9.024, 4.195, 21.715], [2.023, 1.471, 21.896], [2.015, 9.442, 21.708], [9.145, 2.649, 17.745], [7.271, 9.483, 23.664], [3.721, 8.193, 19.955], [5.524, 9.444, 21.709], [10.774, 4.229, 23.672], [2.134, 9.432, 19.555], [3.769, 1.783, 23.721], [3.084, 8.772, 17.592], [1.559, 8.912, 12.576], [5.515, 4.193, 21.716], [5.518, 2.936, 23.296], [5.356, 5.483, 18.287], [7.27, 4.23, 23.666], [3.613, 1.59, 18.331], [3.845, 6.792, 18.493], [6.371, 6.547, 16.756], [1.922, 5.938, 18.347], [9.018, 6.72, 21.904], [10.771, 0.352, 22.188], [7.269, 1.789, 23.717], [2.019, 8.186, 23.292], [7.269, 0.354, 22.189], [3.772, 7.037, 23.724], [10.768, 9.481, 23.663], [9.02, 1.47, 21.901], [7.326, 5.194, 20.1], [9.145, 0.11, 18.091], [2.022, 2.935, 23.294], [2.019, 4.191, 21.713], [8.513, 8.286, 14.604], [5.813, 6.101, 14.704], [10.537, 6.671, 18.229], [5.864, 1.446, 14.063], [3.772, 6.458, 14.697], [3.255, 9.41, 15.838], [1.891, 0.374, 18.124], [6.355, 5.235, 12.239], [5.072, 2.156, 15.792], [4.021, 3.177, 14.717], [7.796, 9.962, 14.453], [5.715, 10.096, 11.828], [2.488, 5.244, 15.06], [8.281, 1.585, 12.624], [7.738, 1.218, 14.355], [10.75, 0.563, 12.99], [9.965, 2.132, 12.844], [4.298, 6.715, 16.488], [10.341, 4.877, 15.115], [7.39, 4.886, 16.882], [8.894, 7.477, 18.766], [10.784, 0.121, 20.071], [7.078, 1.86, 16.184], [1.887, 2.871, 18.056], [7.878, 7.735, 16.155], [5.206, 1.271, 12.335]]}, "run_times": ["melt and quench of 2 cells with the learned potential PET-MAD, 64 runs (170 atoms): 3,708 to 6,446 s each on 4 vCPUs (AMD EPYC).", "r²SCAN relaxation, 128 runs (170 atoms): 111 to 1,023 s each on 16 vCPUs (AMD EPYC, Intel Xeon).", "HSE06 single point, 4 runs (170 atoms): 633 to 946 s each on 16 vCPUs (AMD EPYC, Intel Xeon)."]}